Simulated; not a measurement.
{"material": "amorphous Al₆₁Li₂₀Sr₁₉ oxide", "nominal_atomic_percent": {"Al": 27.66, "Li": 9.07, "O": 54.65, "Sr": 8.62}, "how_its_cells_were_made": "The learned potential PET-MAD-S 1.6 cooled 6 melts of about 99 atoms (starting temperature 3300 to 4100 K) at 92 to 110 K/ps, with its pressure corrected to DFT's, to 45% of their starting temperature, and then to 300 K in a few ps. VASP, in r²SCAN+rVV10 without spin, then relaxed each glass's atoms and volume at 0 K. Springs kept the hot anions from pairing. So fast a quench leaves more disorder than a real glass has, and the composition may really crystallise or unmix.", "cell": "Number 3 of 6. One cell's values scatter about the glass's.", "atoms_in_the_cell": {"Al": 27, "Li": 9, "O": 53, "Sr": 8}, "structure": {"method": "A learned potential's quench, last relaxed in r²SCAN+rVV10 by our DFT code.", "cubic_cell_side_angstrom": 10.654, "positions_angstrom": {"Al": [[1.65, 2.37, 5.7], [1.99, 7.75, 8.54], [5.16, 7.25, 4.38], [5.75, 5.24, 2.58], [7.81, 7.52, 6.38], [0.42, 6.91, 0.36], [3.37, 7.74, 0.51], [5.47, 1.39, 10.04], [1.46, 0.18, 7.96], [8.55, 0.82, 5.09], [6.51, 0.03, 7.45], [6.89, 4.98, 5.07], [4.34, 10.0, 1.48], [6.2, 9.95, 5.03], [7.22, 4.75, 7.88], [0.05, 1.05, 0.48], [2.18, 7.04, 5.55], [2.52, 1.86, 2.69], [3.06, 4.57, 4.1], [8.63, 3.82, 3.65], [6.71, 9.38, 10.06], [10.46, 9.19, 5.82], [2.35, 2.13, 10.13], [6.52, 7.92, 1.62], [9.25, 9.45, 0.8], [6.3, 4.3, 10.6], [9.45, 4.16, 0.68]], "Li": [[9.3, 3.68, 6.27], [7.88, 6.53, 9.8], [4.06, 3.58, 1.04], [3.94, 5.2, 9.8], [10.13, 9.17, 9.02], [8.66, 9.69, 3.31], [10.44, 1.17, 3.55], [1.82, 4.68, 1.01], [3.78, 10.03, 9.3]], "O": [[4.57, 5.54, 3.87], [7.57, 6.54, 7.84], [0.0, 10.02, 7.37], [2.34, 1.13, 6.77], [0.47, 7.5, 9.38], [10.02, 7.88, 1.42], [6.52, 6.67, 5.42], [5.9, 2.67, 0.49], [7.91, 4.85, 0.22], [2.49, 9.39, 8.13], [6.57, 6.75, 2.87], [1.54, 1.51, 4.09], [9.63, 4.4, 2.41], [0.11, 5.18, 0.12], [8.77, 4.01, 8.08], [3.03, 9.5, 0.41], [5.11, 5.11, 0.99], [1.96, 7.0, 1.26], [9.56, 2.42, 0.29], [4.73, 8.23, 1.6], [9.87, 10.37, 4.68], [6.44, 1.43, 8.63], [5.29, 0.35, 6.13], [1.82, 5.79, 4.38], [3.04, 3.46, 5.45], [5.24, 8.97, 4.01], [0.3, 3.05, 6.52], [1.25, 8.49, 4.98], [6.64, 7.69, 10.52], [1.65, 1.63, 1.13], [1.82, 6.64, 7.21], [6.92, 9.05, 6.42], [3.64, 0.45, 2.65], [9.38, 7.79, 5.73], [3.39, 7.09, 9.53], [7.97, 0.79, 6.69], [6.39, 4.11, 6.45], [2.72, 3.82, 10.2], [8.36, 9.88, 9.91], [5.73, 10.6, 0.48], [8.94, 2.23, 4.14], [7.3, 0.16, 4.04], [3.87, 7.51, 5.61], [9.77, 0.24, 1.94], [6.82, 4.08, 3.44], [3.8, 1.32, 9.58], [3.0, 3.56, 2.62], [5.69, 9.58, 8.66], [0.13, 10.01, 10.6], [8.67, 4.95, 4.99], [7.7, 9.22, 1.77], [1.0, 1.41, 9.25], [5.79, 4.69, 8.97]], "Sr": [[9.12, 1.67, 8.51], [1.28, 9.44, 2.15], [4.61, 2.56, 7.13], [5.14, 7.35, 7.8], [0.49, 4.8, 8.25], [7.5, 1.28, 1.92], [3.2, 10.11, 5.22], [10.21, 6.48, 3.72]]}}, "density": {"method": "The volume that VASP's r²SCAN+rVV10 gave after the learned potential's quench.", "known_error": "It was 4% from the measured density (root mean square) in 45 oxide glasses and dense films.", "g_per_cm3": 3.21}, "thermal_conductivity": {"method": "Calculated by the harmonic theory of Allen and Feldman, in r²SCAN+rVV10 without spin, by our plane-wave PAW DFT code. That relaxed the cell's atoms again at its volume, to 0.003 eV/Å, and found its force constants by perturbation theory, at 500 eV and Γ. They were interpolated to 4×4×4 wavevectors, with the long-ranged forces of the Born charges. A mode's diffusivity sums its couplings to the others by the heat flux, and we gave that sum's delta function a Gaussian's standard deviation of 1.4 meV, which is four spacings of the lower half of the modes. The modes have Bose–Einstein statistics, and the structure is frozen at every temperature. Anharmonicity, the long free paths of sound waves, any electrons' heat and a film's interfaces are left out.", "known_error": "It usually reads low, and it failed its check on films. For about 55 bulk oxide glasses at room temperature, it gave a median 0.8 of the measured value, and 0.65 to 1.1 for eight in ten. About a quarter of those were measured as diffusivities, which we multiplied by our own heat capacities. For 19 oxide and nitride films the median was 0.8 too, but that range was 0.5 to 1.6, and it predicted the changes between one laboratory's films no better than assuming none. In–Zn and In–Ga–Zn oxides read 0.45 to 0.75, and no oxide of Hf or Zr could be checked. Other temperatures are nearly unchecked, and the cold values can be much lower still, as Si₃N₄'s was at 100 K.", "at_300_k_w_per_m_k": 1.01, "along_x_y_and_z_at_300_k_w_per_m_k": [0.96, 1.03, 1.05], "by_temperature_w_per_m_k": {"100 K": 0.439, "150 K": 0.655, "200 K": 0.815, "250 K": 0.93, "300 K": 1.01, "400 K": 1.12, "500 K": 1.18, "600 K": 1.22}}, "dielectric_response": {"method": "Perturbation theory in r²SCAN+rVV10 by our DFT code, on a shifted 2×2×2 mesh, with the ions' part from the harmonic modes at Γ. One soft mode can dominate that part in a cell.", "known_error": "These weren't themselves checked against measurements. In 356 oxide cells both constants were a median 2% above those of a method in VASP, whose static constant erred by about 25% against measured oxides. That one was 1.6 to 1.8 times too high for five of nine films with much La or Zr, and only 0.4 to 0.6 of the four highest measured constants, those of Nb₂O₅, SrTa₂O₆, LaLuO₃ and a bismuth borate.", "electronic_dielectric_constant": 2.76, "static_dielectric_constant": 9.24, "mean_born_charges_e": {"Al": 2.53, "Li": 1.02, "O": -1.83, "Sr": 2.43}}, "run_times": ["r²SCAN+rVV10 relaxation, perturbation theory with a field and Allen–Feldman sums in our DFT code (97 atoms): 416 s on 16 vCPUs (Intel Xeon)."]}